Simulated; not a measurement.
{"formula": "SrRuGe3", "space_group": "P6_3/mmc", "property": "electric field gradients and quadrupole couplings", "method": {"name": "r²SCAN", "program": "dft", "known_error": "In our tests on 74 crystals, 83 quadrupole couplings of various elements lay typically 10% from the measured ones, and within 25% four times in five, though small ones can be far off."}, "notes": ["The gradients are for atoms at rest. Vzz is the tensor's principal value of largest size. A coupling is the size of eQVzz/h, for the isotope's tabulated quadrupole moment Q (Stone, IAEA, INDC(NDS)-0833, 2021)."], "caution": "Some of these results are doubtful; see the notes after them.", "structure": {"cell": {"a": 6.159, "c": 5.903}, "sites": [["Sr", "2c", "1/3", "2/3", 0.25], ["Ru", "2a", 0, 0, 0], ["Ge", "6h", 0.8074, 0.6148, 0.25]], "relaxed_in": "r²SCAN", "starting_structure": "a calculated one from the Alexandria database"}, "values": {"sites": {"Sr": {"Vzz_1e21_V_per_m2": 3.09, "asymmetry": 0.0, "isotope": "87Sr", "quadrupole_coupling_size_MHz": 22.8, "highest_NQR_line_MHz": 3.8}, "Ru": {"Vzz_1e21_V_per_m2": 4.54, "asymmetry": 0.0, "isotope": "101Ru", "quadrupole_coupling_size_MHz": 50.5, "highest_NQR_line_MHz": 15.2}, "Ge": {"Vzz_1e21_V_per_m2": -2.76, "asymmetry": 0.43, "Vzz_axis": "at right angles to c", "isotope": "73Ge", "quadrupole_coupling_size_MHz": 13.1, "highest_NQR_line_MHz": 2.14}}}, "ground_state": {"method": "r²SCAN", "program": "dft", "energy_above_hull_meV_per_atom": 59, "magnetic_order": "none"}, "notes_on_the_results": {"notes": ["By Löwdin's projections, Ge's p orbital along the axis of Vzz holds 0.89 electrons, and the two across it 0.91 each on average. These counts move charge from anions to cations, so they compare only between sites with like neighbours, and to about 0.03 electron. In our tests an imbalance of under 0.2 electron followed the gradient poorly.", "At Sr and Ru, a coarser mesh of k-points may change the gradient by up to a quarter, or by 0.04 × 10²¹ V/m² where it is small."]}, "run_times": {"this_property": ["r²SCAN single point with electric field gradients, 2 runs (10 atoms): 5 s (11×11×11 k-mesh) and 7 s (2,366 k-points) on 16 vCPUs (AMD EPYC).", "r²SCAN single point (10 atoms, 576 k-points): 35 s on 4 vCPUs (Intel Xeon).", "Together these used 5.5 vCPU-minutes."]}}